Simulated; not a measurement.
{"step": "Al(C2H5)3* → Al(C2H5)2* + C2H5*", "covered_by": "I*, 9 in the cell, or 6.2 a nm²", "face": "θ-CuAl₂(001)", "about": "Part of a network of reactions for the thermal atomic layer deposition of CuAl2 on itself. The slab was cut from the crystal at rev-vdW-DF2's lattice (a = 6.044, c = 4.870 Å), and is 7.1 Å thick, with its lowest 55% of atoms held and Al outermost. In rev-vdW-DF2 it had the lowest surface energy of 29 endings of 9 low-index faces that aren't polar, each in its smallest cell, at chemical potentials midway between those of the film's equilibria with its two neighbouring solids. In rev-vdW-DF2's tests of this slab with Cl, CO and an adatom, a finer k-mesh than the energies' moved an energy of adsorption by up to 0.07 eV (5.8%), a wider cell (where the site was the same) by 0.02 eV (1.8%), and more held layers by 0.10 eV (8.0%), where the percentages are of those energies' mean size. The film is taken to be this form of the crystal, though it may grow in another, or be amorphous.", "method": "Plane-wave PAW DFT in our DFT code. rev-vdW-DF2 made the structures and vibrations, from starts that learned potentials proposed, and r²SCAN+rVV10, optB88-vdW and RPBE are single points on those structures. optB88-vdW is close kin to rev-vdW-DF2, so their agreement shows little. RPBE has no dispersion, so it binds large fragments too weakly, to the slab and to each other. A star marks what is adsorbed. Energies are electronic, with no zero-point energy unless they say so. PET-MAD ran with D3 dispersion. The slab is Al64Cu24, with its lowest 48 atoms held, in a cell of 1.46 nm² by 27.5 Å, with a dipole correction. Its k-mesh is 3×3 for structures and 3×3 for energies, which are extrapolated from a Gaussian smearing of 0.2 eV. Each energy had a search for lower electronic states. rev-vdW-DF2's also tested for a magnet, and the other methods have spin only where it found one. In a bond or a structure the slab's atoms are marked (s) and the layer's (l), and z is from the slab's highest atom under the layer alone. Atoms count as bonded within 1.22 times the sum of their covalent radii plus 0.1 Å, and hollows of different stacking aren't told apart. Wavenumbers are with the slab held still, so by the reduced mass the stretch of a bond to one of its atoms is too low, by up to about half where that atom is much the lighter. The layer is held still too, so the stretch of a heavy atom's bond to one of its light atoms can be several times too low. The layer's copies are spectators, and whatever the equation names is added to them. Every structure has that same count, which stay whole on the slab but are arranged anew, and its energy is taken against the layer alone, as its own search arranged it, which needn't be the lowest way. What is added can squeeze the spectators into the rest of a small cell, which can cost more than on a wide face at this coverage. Only a metal atom that is added, bare or in a complex, may bond to spectators, and not if one of its ligands is their like. Any other bond to one counts as another species, and so as another step. Whether such a layer would form, or last at a process's temperature, isn't tested here. Each reactant and product is at its lowest found, in a cell of its own with the whole layer. But Al(C2H5)3* was sought by landing the free molecule, so a lower form may lie behind a barrier. A path may pass through such a form, and the values still count from the given one.", "the_layer_alone_in_rev-vdW-DF2": {"copies_by_their_bonds": {"I to 1 Al": 5, "I to 2 Al": 4}}, "search": "The learned potential PET-MAD began 18 scans and 40 guesses with the bonds half made, tried tops in 96 further arrangements of the spectators, and refined the lowest. DFT tried 1 of its lowest paths, and a lower one may exist. Moves between sites, of the spectators too, are taken to be faster than the step.", "known_errors": ["Against 15 barriers of small molecules on Ru, Rh, Ir and NiAl, derived from measurements (three are those of functionals that match molecular beams, one of them RPBE), the mean absolute error was 0.41 eV (46% of the mean size) in rev-vdW-DF2, 0.50 (55%) in r²SCAN+rVV10, 0.35 (39%) in optB88-vdW and 0.16 (18%) in RPBE. On average rev-vdW-DF2 put the 7 from the gas 0.56 eV (77%) too low, the 5 splittings on the surface 0.29 eV (31%) too low and the 3 recombinations 0.28 eV (22%) too high. In rev-vdW-DF2, 29 differences between them of over 0.2 eV (0.87 on average) were 58% off, and 86% had the right sign. So rev-vdW-DF2 missed our pass mark (0.2 eV and 25%, with differences under 50% off and 85% right in sign). RPBE met it. Trends between faces are barely tested. No measured case had a halogen, a precursor or a large ligand, or was on Mo or a silicide.", "In all 26 whole reactions that were checked against tabulated enthalpies (of metal halides, carbonyls and RuO₄), all four methods put the way from the gaseous precursor to the film too far uphill, by a mean 1.6 to 1.9 eV a molecule (47% to 57% of the mean size). Their spread doesn't show this error, and how it's shared among the steps is unknown.", "That check is of clean faces. Among spectators only two values were checked, water's binding among O on Ru and CO's barrier to burning among O on Rh (with 0.44 of a layer, against the measured 0.5), and the mean absolute error was 0.18 eV (20% of the mean size) in rev-vdW-DF2, 0.33 (37%) in r²SCAN+rVV10, 0.18 (21%) in optB88-vdW and 0.27 (30%) in RPBE. These are too few for a pass.", "A lower arrangement may exist. A fragment that is no step's reactant has seldom had such a start.", "Of 161 random states and tops on covered faces, a search twice as long from another seed found one lower by over 0.1 eV for 29 (18%), by 1.12 eV at most, and only a higher one for 25. It found one for 1 of the 2 that had none.", "In 14 random cases with no spin in the narrower cells, VASP's r²SCAN+rVV10 gave the saddles' heights over their two ends within 0.008 eV of this program's on average (1.0% of their mean size), and 0.04 eV at worst."], "outcome": "The top is a saddle that was converged on DFT's forces, with a negative curvature along its mode. DFT relaxations from its two sides gave the structures before and after it. Those could stop at 0.05 eV/Å, so either may be a shelf and no true minimum.", "top_above_the_reactants_eV": {"covered": {"rev-vdW-DF2": 1.19, "r²SCAN+rVV10": 1.09, "optB88-vdW": 1.28, "RPBE": 1.9, "range": "0.81 eV, 59% of their mean size (0.19 eV without RPBE)"}, "clean": {"rev-vdW-DF2": 0.15, "r²SCAN+rVV10": 0.05, "optB88-vdW": 0.23, "RPBE": 0.27}}, "top_above_the_free_molecule_eV": {"covered": {"rev-vdW-DF2": 0.55, "r²SCAN+rVV10": 0.39, "optB88-vdW": 0.45, "RPBE": 2.17, "range": "1.78 eV, 200% of their mean size (0.16 eV without RPBE)", "signs": "agree"}, "clean": {"rev-vdW-DF2": -1.08, "r²SCAN+rVV10": -1.29, "optB88-vdW": -1.07, "RPBE": 0.25}}, "rise_of_the_top_from_the_clean_face_eV": {"rev-vdW-DF2": 1.62, "r²SCAN+rVV10": 1.68, "optB88-vdW": 1.51, "RPBE": 1.91, "range": "0.40 eV, 24% of their mean size (0.17 eV without RPBE)", "signs": "agree"}, "rates": {"about": "By transition-state theory, at kT/h over the highest in free energy of the top and the two sides, with no tunnelling, diffusion or count of equivalent paths. Where two fragments meet, a constant is per site, and is to be multiplied by both coverages. The adsorbate's atoms vibrate harmonically on a rigid slab, with imaginary modes and those under 50 cm⁻¹ raised to that, which understates the entropy of what is loosely bound. They leave out the layer's own vibrations and the entropy of its arrangements. The products apart have no energy here, so no rise to them is counted.", "°C": [200, 300, 400], "forward": {"rev-vdW-DF2_zero_point_change_to_the_top_eV": 0.04, "rev-vdW-DF2_prefactor_over_the_top_at_300_°C_per_s": "6.6e+10", "log10_rate_constant_per_s": {"rev-vdW-DF2": [-2.2, 0.0, 1.6], "r²SCAN+rVV10": [-1.1, 1.0, 2.4], "optB88-vdW": [-3.1, -0.7, 1.0], "RPBE": [-9.7, -6.2, -3.7], "range": [8.6, 7.2, 6.1], "range_without_RPBE": [2.0, 1.7, 1.4]}}, "from_the_gas": {"about": "Of an ideal gas that is trapped at every collision, and then either leaves or takes this step, on 15 sites a nm². It assumes a free way to where the path begins, which may be a ready hole in the layer, so the real chance may be orders of magnitude lower.", "collisions_per_site_and_s_at_10_Pa": [7600.0, 6900.0, 6300.0], "log10_chance_per_collision_if_the_way_in_is_free": {"rev-vdW-DF2": [-13.7, -12.5, -11.6], "r²SCAN+rVV10": [-12.0, -11.1, -10.4], "optB88-vdW": [-12.7, -11.6, -10.9], "RPBE": [-31.0, -26.7, -23.7], "range": [19.0, 15.6, 13.3], "range_without_RPBE": [1.7, 1.4, 1.2]}}}, "in_rev-vdW-DF2": {"apart": {"Al(C2H5)3*": "it lies clear of the slab; Al to a spectator's I"}, "along_the_path": {"before": {"eV_against_the_top_on_the_structures_mesh": -0.24, "parting_Al1–C16_Å": 2.3, "bonded": "C to 1 Al; Al to a spectator's I"}, "top": {"eV_against_the_top_on_the_structures_mesh": 0.0, "parting_Al1–C16_Å": 3.06, "bonded": "C to 1 Al; Al to a spectator's I"}, "after": {"eV_against_the_top_on_the_structures_mesh": -0.09, "parting_Al1–C16_Å": 3.73, "bonded": "C to 1 Al; Al to a spectator's I"}}, "at_the_top": {"bonds_to_the_slab_Å": {"C16–Al(s)": [2.05]}, "own_bonds_Å": {"Al1–C2": 1.97, "C2–C5": 1.54, "Al1–C9": 1.97, "C9–C12": 1.54, "C16–C19": 1.52}, "bader_charge_e": -0.01, "bader_charges_e": {"Al1": 2.15, "C2": -0.68, "C5": 0.03, "C9": -0.68, "C12": 0.04, "C16": -0.64, "C19": -0.0}, "work_function_eV": {"the_layer_alone": 4.96, "with_it": 4.41}, "wavenumbers_cm-1": "23i 38 60 69 80 82 103 121 166 187 200 210 234 244 270 277 289 350 402 521 577 594 626 653 890 900 904 915 937 940 968 991 996 1124 1176 1176 1200 1211 1214 1354 1364 1366 1369 1385 1388 1393 1441 1445 1450 1458 1466 2754 2880 2903 2918 2922 2926 2950 2959 2968 2978 2983 2984 2989 2996 3038", "to_the_nearest_spectators_Å": ["Al1–I(l) 2.61", "H17–I(l) 2.83", "H20–I(l) 2.85"], "structure_Å": "Al1 0.00 0.00 4.38; C2 -0.97 1.56 5.08; H3 -1.38 2.13 4.23; H4 -1.84 1.22 5.67; C5 -0.06 2.46 5.94; H6 0.81 2.82 5.37; H7 0.32 1.93 6.83; H8 -0.60 3.35 6.30; C9 0.55 -1.67 5.26; H10 -0.09 -2.49 4.90; H11 0.28 -1.54 6.33; C12 2.03 -2.07 5.14; H13 2.25 -3.00 5.69; H14 2.70 -1.29 5.53; H15 2.33 -2.24 4.09; C16 -1.46 -0.77 1.80; H17 -0.39 -1.00 1.80; H18 -1.54 0.34 1.75; C19 -2.15 -1.27 3.07; H20 -3.24 -1.22 2.99; H21 -1.87 -2.31 3.30; H22 -1.96 -0.65 3.98; Al(s) -2.10 -1.26 -0.08; I(l) 1.81 0.84 2.70; I(l) 0.38 -3.72 1.77; I(l) -4.39 -3.77 2.42"}}, "notes": ["Al(C2H5)3* is bound differently on the clean face (Al to 2 Al; C to 1 Al), so the two faces' values are of unlike states.", "The two faces' tops are bound in unlike ways, so their difference includes a change of path.", "In RPBE the reactant lies above the free molecule at this structure, so barriers and rates from that state mean little there."], "run_times": ["a search for a fragment's layers with the learned potential PET-MAD (104 atoms): 2,103 s on 16 vCPUs (AMD EPYC).", "anneals by molecular dynamics, and relaxations with a learned potential, and not DFT (97 atoms): 159 s on one shared H100.", "relaxations with a learned potential, and not DFT (97 atoms): 1 s on one shared H100.", "rev-vdW-DF2 relaxation of a slab in our DFT code, 5 runs (97 atoms): 138 to 195 s each on 16 vCPUs (AMD EPYC).", "rev-vdW-DF2 single point on a slab in our DFT code, with a search for lower electronic states, 4 runs (97 to 119 atoms): 39 to 314 s each on 16 vCPUs (AMD EPYC).", "a search for a fragment's poses with the learned potential PET-MAD (110 atoms): 2,764 s on 16 vCPUs (AMD EPYC).", "a search for a step's saddles with the learned potential PET-MAD, 2 runs (110 to 119 atoms): 1,530 to 3,901 s each on 16 vCPUs (AMD EPYC, Intel Xeon).", "a search for a fragment's poses among spectators with the learned potential PET-MAD (119 atoms): 3,514 s on 16 vCPUs (Intel Xeon).", "rev-vdW-DF2 search for a saddle and its ends in our DFT code, with the learned potential PET-MAD choosing the steps (119 atoms): 902 s on 16 vCPUs (AMD EPYC).", "r²SCAN+rVV10 single point on a slab in our DFT code, with a search for lower electronic states, 2 runs (97 to 119 atoms): 247 to 589 s each on 16 vCPUs (Intel Xeon).", "optB88-vdW single point on a slab in our DFT code, with a search for lower electronic states, 2 runs (97 to 119 atoms): 40 to 85 s each on 16 vCPUs (AMD EPYC).", "RPBE single point on a slab in our DFT code, with a search for lower electronic states, 2 runs (97 to 119 atoms): 97 to 165 s each on 16 vCPUs (Intel Xeon).", "rev-vdW-DF2 force constants of an adsorbate by finite differences in our DFT code, 4 runs (119 atoms): 1,012 to 1,809 s each on 16 vCPUs (AMD EPYC, Intel Xeon)."]}